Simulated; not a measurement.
{"formula": "Ba3Sn2Ge2", "space_group": "Immm", "property": "Mössbauer parameters", "of": {"nucleus": "119Sn"}, "method": {"name": "r²SCAN", "program": "dft", "known_error": "In our tests its isomer shifts missed 27 measured ones by 0.12 mm/s on average, and its splittings were typically a quarter off, and too large for tin(II)."}, "notes": ["The parameters are for atoms at rest. Velocities are for the γ ray of 23.87 keV. The splitting has the sign of eQVzz, for the excited level's tabulated quadrupole moment Q of −132 mb (Stone, IAEA, INDC(NDS)-0833, 2021).", "The isomer shift is against CaSnO₃ or SnO₂, from the density at the nucleus by a straight line that is fitted to the measured shifts of 27 sites. How well it ranks similar crystals hasn't been tested.", "Spin–orbit coupling is left out, which can move the gradients at and beside Sn. In our tests it moved some heavy elements' by next to nothing, and Bi's in Bi₂Se₃ by over half."], "structure": {"cell": {"a": 4.564, "b": 5.213, "c": 20.342}, "sites": [["Ba", "2a", 0, 0, 0], ["Ba", "4j", 0.5, 0, 0.1788], ["Sn", "4j", 0.5, 0, 0.3609], ["Ge", "4i", 0, 0, 0.4371]], "relaxed_in": "r²SCAN", "starting_structure": "a calculated one from the Alexandria database"}, "values": {"sites": {"Sn": {"isomer_shift_mm_per_s": 2.07, "quadrupole_splitting_mm_per_s": 1.7, "Vzz_1e21_V_per_m2": -19.9, "asymmetry": 0.43, "Vzz_axis": "along b"}}}, "ground_state": {"method": "r²SCAN", "program": "dft", "energy_above_hull_meV_per_atom": 71, "magnetic_order": "none"}, "notes_on_the_results": {"notes": ["By Löwdin's projections, Sn's valence shell holds 1.37 s and 2.83 p electrons, of which the p orbital along the axis of Vzz holds 1.13 electrons, and the two across it 0.85 each on average. These counts move charge from anions to cations, so they compare only between sites with like neighbours, and to about 0.03 electron. In our tests such counts followed large changes of a gradient, but not always those of about 10%. In a few test crystals an s electron was worth about +3.6 mm/s of shift, and a p electron −0.4."]}, "run_times": {"this_property": ["r²SCAN single point with electric field gradients, 2 runs (7 atoms): 12 s (784 k-points) and 15 s (1,600 k-points) on 16 vCPUs (AMD EPYC).", "r²SCAN single point (7 atoms, 392 k-points): 24 s on 4 vCPUs (Intel Xeon).", "Together these used 8.8 vCPU-minutes."]}}